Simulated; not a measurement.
{"series": "Films of TaB2 (space group P6/mmm) with diffuse faces", "what_changes": "the face and the current's direction", "about": "These values are gathered from the members' own records, and the series may have further members that aren't given here. A pair of members is compared in the methods that have both. The methods disagree on it if two put it in opposite orders, each by more than any stated margin, and it's otherwise too close to tell if one is within that margin. Signs are counted likewise. A percentage is null where the mean size is within the margin. Agreement between methods doesn't show that they're right.", "quantities": [{"quantity": "the resistivity at 10 nm and 295 K, in µΩ cm", "methods_and_checks": ["Plane-wave PAW DFT, on perfect crystals, each at its functional's own 0 K lattice. Each film or square line is a flawless single crystal at 295 K, with the bulk's bands, and with walls that are assumed to scatter every electron diffusely. Grain boundaries, liners, surface states and confinement are left out, so the narrowest widths only show that model's limit. It's solved in the relaxation-time approximation, in which each state takes the transport time of the nearest patch of the Fermi surface in the bulk's full Boltzmann solution for scattering by phonons. A mean is over 192 evenly spread orientations, as for long grains in series. This model passed its lab check on elemental metals' films. With diffuse faces the main method differed from 16 measured rises in resistivity of thin single-crystal films, of 6 elemental metals and nearly all from one laboratory, by 39% on average (12 too low), where our limit for passing is 50%, and gave about half of the one magnet's. It differed from 12 less certain values by a factor of 1.5 on average. An earlier study of this model missed a stricter limit on more films. Lines are unchecked. No compound has a firm check. The indices count a conventional cell whose a, b and c are 3.09, 3.09 and 3.30 Å. In r²SCAN with spin–orbit coupling the program warned that its phonons hadn't converged with their meshes."], "members": [{"member": "(0001), with the current along [11-20]", "r²SCAN": 14.6, "PBEsol": 12.2, "RPBE": 14.8, "r²SCAN with spin–orbit coupling": 16.2}, {"member": "(0001), with the current at right angles to [11-20]", "r²SCAN": 14.6, "PBEsol": 12.2, "RPBE": 14.8, "r²SCAN with spin–orbit coupling": 16.2}, {"member": "(10-10), with the current along [-12-10]", "r²SCAN": 14.4, "PBEsol": 12.0, "RPBE": 14.6, "r²SCAN with spin–orbit coupling": 16.0}, {"member": "(10-10), with the current at right angles to [-12-10]", "r²SCAN": 13.8, "PBEsol": 11.7, "RPBE": 14.3, "r²SCAN with spin–orbit coupling": 14.7}, {"member": "(11-20), with the current along [0001]", "r²SCAN": 13.8, "PBEsol": 11.7, "RPBE": 14.3, "r²SCAN with spin–orbit coupling": 14.7}, {"member": "(11-20), with the current at right angles to [0001]", "r²SCAN": 14.8, "PBEsol": 12.4, "RPBE": 15.0, "r²SCAN with spin–orbit coupling": 16.5}, {"member": "(10-11), with the current along [-12-10]", "r²SCAN": 14.6, "PBEsol": 12.3, "RPBE": 14.8, "r²SCAN with spin–orbit coupling": 16.2}, {"member": "(10-11), with the current at right angles to [-12-10]", "r²SCAN": 14.0, "PBEsol": 11.7, "RPBE": 14.3, "r²SCAN with spin–orbit coupling": 15.2}], "agreement": {"margin": 0.1, "all methods": {"on_each_member's_sign": {"agree": 8, "disagree": 0}, "on_each_pair's_order": {"agree": 21, "disagree": 0, "too_close_to_tell": 7}}, "PBEsol against r²SCAN": {"on_each_member's_sign": {"agree": 8, "disagree": 0}, "on_each_pair's_order": {"agree": 21, "disagree": 0, "too_close_to_tell": 7}, "mean_difference": -2.3, "mean_absolute_difference_as_percent_of_the_mean_size": 16.1, "mean_absolute_difference_in_changes_between_members_as_percent_of_their_mean_size": 30.8}, "RPBE against r²SCAN": {"on_each_member's_sign": {"agree": 8, "disagree": 0}, "on_each_pair's_order": {"agree": 22, "disagree": 0, "too_close_to_tell": 6}, "mean_difference": 0.288, "mean_absolute_difference_as_percent_of_the_mean_size": 2.0, "mean_absolute_difference_in_changes_between_members_as_percent_of_their_mean_size": 30.0}, "r²SCAN with spin–orbit coupling against r²SCAN": {"on_each_member's_sign": {"agree": 8, "disagree": 0}, "on_each_pair's_order": {"agree": 24, "disagree": 0, "too_close_to_tell": 4}, "mean_difference": 1.39, "mean_absolute_difference_as_percent_of_the_mean_size": 9.7, "mean_absolute_difference_in_changes_between_members_as_percent_of_their_mean_size": 79.2}}}]}